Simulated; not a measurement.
{"formula": "MnZn2Ga", "space_group": "I4/mmm", "property": "relaxed structure and formation energy", "method": {"name": "r²SCAN", "program": "dft", "known_error": "On magnetic metals in our tests, it missed measured formation enthalpies by 0.08 eV per atom and volumes by 2% on average. Its competing phases and elements may have used any of our builds. Put on one zero, their energies agreed within 0.13 meV per atom in nine of ten, but about one magnetic run in fifty ended in another state."}, "notes": ["A learned potential took the relaxation's first steps, and DFT finished it. No distortion of lower symmetry was looked for, except any that an order of spins or orbitals brings, so the crystal may be unstable against one.", "The hull is built from a list of measured and predicted phases of these elements, in the same method. Most of those were relaxed by a learned potential and then loosely by DFT, which in a few left the potential's cell as it was.", "In our tests the cohesive energies of 22 transition metals missed by 0.4 eV per atom on average, and a compound carries its elements' errors in proportion.", "The states at the Fermi level are averaged over about 0.1 eV.", "The formation energy is relative to antiferromagnetic δ-Mn (lower in r²SCAN than its usual form), hcp Zn and α-Ga.", "r²SCAN can give a metal moments that are too large, or that the real one lacks, and can choose the wrong order."], "structure": {"cell": {"a": 3.736, "c": 8.211}, "sites": [["Mn", "2a", 0, 0, 0], ["Zn", "4d", 0, 0.5, 0.25], ["Ga", "2b", 0, 0, 0.5]], "relaxed_in": "r²SCAN", "before_relaxation": {"source": "a calculated one from the Alexandria database", "space_group": "I4/mmm", "cell": {"a": 3.582, "c": 8.457}, "sites": [["Mn", "2a", 0, 0, 0], ["Zn", "4d", 0, 0.5, 0.25], ["Ga", "2b", 0, 0, 0.5]]}}, "values": {"formation_energy_eV_per_atom": -0.085, "energy_above_hull_meV_per_atom": 42, "cohesive_energy_eV_per_atom": 2.34, "band_gap_eV": 0.0, "states_at_fermi_level_per_eV_per_atom": 0.41, "unenhanced_sommerfeld_coefficient_mJ_per_K2_per_mol_of_atoms": 0.96, "density_g_per_cm3": 7.4, "volume_Å3_per_atom": 14.32, "magnetic_order": "antiferromagnetic", "kind_of_order_is_decided_in_this_method": true, "net_moment_μB_per_formula_unit": 0.0, "dimensions_of_bonding": 3, "is_polar": false, "nearest_neighbours_Å": {"Mn–Ga": 2.64, "Zn–Zn": 2.64}, "neighbours": {"Mn": "4 Ga at 2.64 Å and 8 Zn at 2.78 Å [cuboctahedron]", "Zn": "4 Zn at 2.64 Å, 4 Mn at 2.78 Å and 4 Ga at 2.78 Å [cuboctahedron]", "Ga": "4 Mn at 2.64 Å and 8 Zn at 2.78 Å [cuboctahedron]"}, "shortest_distances_of_other_pairs_Å": {"Mn–Mn": 3.74, "Ga–Ga": 3.74}, "lowest_mixture_of_other_formulas": [{"formula": "Mn2Zn5Ga", "space_group": "Pbam", "share_of_atoms": 0.8, "formation_energy_eV_per_atom": -0.118, "structure_is_from": "Alexandria"}, {"formula": "MnGa4", "space_group": "Im-3m", "share_of_atoms": 0.167, "formation_energy_eV_per_atom": -0.14, "structure_is_from": "the Materials Project"}, {"formula": "MnGa", "space_group": "P4/mmm", "share_of_atoms": 0.033, "formation_energy_eV_per_atom": -0.236, "structure_is_from": "the Materials Project"}], "energy_above_that_mixture_meV_per_atom": 40}, "notes_on_the_results": {"notes": ["The crystal lies 42 meV per atom above another structure of this formula, one from Alexandria in space group P4/mmm. That structure has a formation energy of −0.127 eV per atom and 14.0 Å³ per atom, and is listed with 4 atoms in its primitive cell. On its own mesh of k-points, that structure's gap is zero in r²SCAN."]}, "run_times": {"relaxation_and_ground_state": ["The learned potential PET-OMat, first guess at the structure, which DFT may not use (4 atoms): 10 s on 4 vCPUs (AMD EPYC).", "r²SCAN single point, 6 runs (spin-polarised): from 7 s (4 atoms, 200 k-points) to 22 s (8 atoms, 768 k-points) on 4 vCPUs (Intel Xeon), summing to 87 s.", "r²SCAN single point, 3 runs (spin-polarised, light settings): from 7 s (16 atoms, 256 k-points) to 12 s (8 atoms, 512 k-points) on 16 vCPUs, summing to 26 s.", "r²SCAN relaxation (4 atoms, 800 k-points, spin-polarised, 5 steps): 21 s on 4 vCPUs (Intel Xeon).", "r²SCAN relaxation, 3 runs (spin-polarised, 5 steps): from 7 s (8 atoms, 300 k-points) to 17 s (4 atoms, 3,888 k-points) on 16 vCPUs (Intel Xeon), summing to 32 s.", "r²SCAN single point with band energies (8 atoms, 768 k-points, bands at 198 k-points, spin-polarised): 12 s on 16 vCPUs (Intel Xeon).", "Together these used 27 vCPU-minutes."]}}